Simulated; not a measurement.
{"formula": "Cs3RbTl2H6", "space_group": "P-3m1", "property": "Bader charges", "method": {"name": "r²SCAN+rVV10, with Bader's analysis of the density", "program": "our DFT code", "known_error": "In our tests on over 100 crystals, our DFT code's and VASP's mean charges of an element differed by 0.01 e in the median, and by about 0.3 e at most, in perchlorates, where our DFT code's match a calculation with all the electrons."}, "notes": ["A Bader charge is not an oxidation state: in a salt it's usually smaller, and in an alloy it also counts how the atoms share the space.", "Our own script averages the atoms' charges, and gives any maximum of the density on a bond between two like atoms of a non-metal or metalloid to those atoms.", "The values leave out spin–orbit coupling.", "The remaining notes are on the crystal's structure and ground state.", "The gap in r²SCAN+rVV10 is typically 20 to 30% too narrow, by our tests."], "structure": {"cell": {"a": 6.546, "c": 8.206}, "sites": [["Cs", "1a", 0, 0, 0], ["Cs", "2d", "1/3", "2/3", 0.3324], ["Rb", "1b", 0, 0, 0.5], ["Tl", "2d", "1/3", "2/3", 0.8486], ["H", "6i", 0.1915, 0.8085, 0.7011]], "relaxed_in": "r²SCAN+rVV10", "starting_structure": "a calculated one from the Alexandria database"}, "values": {"mean_charges_e": {"Cs": 0.77, "Rb": 0.76, "Tl": 0.09, "H": -0.54}, "mean_basin_volumes_Å3": {"Cs": 39.8, "Rb": 27.3, "Tl": 38.2, "H": 13.6}}, "ground_state": {"method": "r²SCAN+rVV10", "program": "our DFT code", "energy_above_hull_meV_per_atom": 0, "magnetic_order": "none"}, "run_times": {"this_property": ["Our DFT code, r²SCAN+rVV10 single point with Bader charges (12 atoms, 144 k-points): 24 s on 4 vCPUs (Intel Xeon)."]}}